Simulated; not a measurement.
{"formula": "BaAg2GeS4", "space_group": "I-42m", "property": "Seebeck coefficient against doping and temperature", "of": {"carriers": "electrons"}, "method": {"name": "Boltzmann equation at a constant relaxation time, on r²SCAN's bands with spin–orbit coupling", "program": "The DFT code and BoltzTraP2 26.3.1"}, "notes": ["BoltzTraP2 interpolated the bands from 96 k-points that symmetry leaves distinct, and misses further points near the edges by about 1 meV.", "Each mass is that of one parabolic band with as many electrons and the same conductivity or Seebeck coefficient.", "The values without an axis are for grains of all orientations side by side.", "While one sign of carrier conducts, the coefficient depends on how the relaxation time changes with energy, and not on its length. The second set of values has scattering in proportion to the density of states, which in doped crystals missed measurements by more, nearly always falling short, and sometimes had the wrong sign.", "Doping only moves the Fermi level in the static crystal's bands, which is crude at 10²¹ per cm³. Phonon drag and polarons are left out, and whether the crystal can be so doped or so heated isn't calculated.", "The remaining notes are on the crystal's structure and ground state.", "r²SCAN puts Cu's and Ag's filled d levels too high, so such a compound's gap is typically 0.6 to 1.1 eV too narrow, and can close."], "caution": "Some of these results are doubtful; see the notes after them.", "values": {"net_doping_per_cm3": [1e+18, 1e+19, 1e+20, 1e+21], "seebeck_coefficient_microvolt_per_K": {"300 K": [-311, -134, -36, null], "600 K": [-402, -212, -74, null], "900 K": [-459, -267, -112, null]}, "seebeck_coefficient_with_scattering_by_density_of_states_microvolt_per_K": {"300 K": [-260, -95, -15, null], "600 K": [-348, -162, -30, null], "900 K": [-399, -207, -47, null]}, "seebeck_coefficient_by_axis_microvolt_per_K": {"a": {"300 K": [-311, -135, -37, null], "600 K": [-403, -213, -74, null], "900 K": [-459, -267, -111, null]}, "c": {"300 K": [-310, -133, -35, null], "600 K": [-400, -210, -74, null], "900 K": [-458, -267, -117, null]}}, "conductivity_over_relaxation_time_1e18_per_ohm_m_s": {"300 K": [0.12, 1.1, 9.3, null], "600 K": [0.11, 1.1, 9.1, null], "900 K": [0.1, 1.0, 8.7, null]}, "conductivity_over_relaxation_time_by_axis_1e18_per_ohm_m_s": {"a": {"300 K": [0.13, 1.3, 11, null], "600 K": [0.13, 1.2, 11, null], "900 K": [0.12, 1.2, 10, null]}, "c": {"300 K": [0.082, 0.8, 6.4, null], "600 K": [0.077, 0.75, 6.2, null], "900 K": [0.071, 0.7, 6.0, null]}}, "undoped_seebeck_coefficient_microvolt_per_K": {"600 K": -399, "900 K": -286}, "undoped_seebeck_coefficient_with_scattering_by_density_of_states_microvolt_per_K": {"600 K": -773, "900 K": -542}, "undoped_seebeck_coefficient_by_axis_microvolt_per_K": {"a": {"600 K": -390, "900 K": -281}, "c": {"600 K": -431, "900 K": -303}}, "undoped_conductivity_over_relaxation_time_1e18_per_ohm_m_s": {"600 K": 0.00011, "900 K": 0.0059}, "undoped_conductivity_over_relaxation_time_by_axis_1e18_per_ohm_m_s": {"a": {"600 K": 0.00013, "900 K": 0.0069}, "c": {"600 K": 7.7e-05, "900 K": 0.0041}}, "undoped_carriers_of_each_sign_per_cm3": {"600 K": 730000000000000.0, "900 K": 4.2e+16}, "fermi_level_above_the_conduction_band_bottom_eV": {"300 K": [-0.02, 0.06, 0.29, null], "600 K": [-0.11, 0.03, 0.28, null], "900 K": [-0.22, -0.03, 0.25, null]}, "conductivity_mass_in_electron_masses": {"300 K": [0.24, 0.25, 0.3, null], "600 K": [0.26, 0.26, 0.31, null], "900 K": [0.28, 0.28, 0.33, null]}, "seebeck_mass_in_electron_masses": {"300 K": [0.24, 0.24, 0.26, null], "600 K": [0.25, 0.25, 0.28, null], "900 K": [0.26, 0.26, 0.3, null]}, "highest_power_factor_over_relaxation_time_1e10_W_per_m_K2_s": {"300 K": 2.0, "600 K": 6.4, "900 K": 13}, "doping_at_that_power_factor_per_cm3": {"300 K": 1e+19, "600 K": 3e+20, "900 K": 4e+20}, "seebeck_coefficient_at_that_power_factor_microvolt_per_K": {"300 K": -132, "600 K": -54, "900 K": -75}, "with_a_coefficient_of_at_least_100_microvolt_per_K": {"highest_power_factor_over_relaxation_time_1e10_W_per_m_K2_s": {"600 K": 5.6, "900 K": 11}, "doping_at_that_power_factor_per_cm3": {"600 K": 3e+19, "900 K": 1e+20}, "seebeck_coefficient_at_that_power_factor_microvolt_per_K": {"600 K": -134, "900 K": -100}}, "gap_of_these_bands_eV": 1.04}, "structure": {"cell": {"a": 6.827, "c": 8.137}, "sites": [["Ag", "4d", 0, 0.5, 0.25], ["Ba", "2a", 0, 0, 0], ["Ge", "2b", 0, 0, 0.5], ["S", "8i", 0.189, 0.189, 0.3447]], "relaxed_in": "r²SCAN", "starting_structure": "a measured one from the Crystallography Open Database"}, "ground_state": {"method": "r²SCAN", "program": "dft", "energy_above_hull_meV_per_atom": 0, "magnetic_order": "none"}, "notes_on_the_results": {"notes": ["The bands have a gap of 1.04 eV, against a gap of 1.05 eV without spin–orbit coupling.", "Within 0.3 eV of their bottom, the conduction bands have minima at Γ (one valley).", "The undoped values hang on the gap, and the coefficient above all on the assumption that electrons and holes have the same relaxation time. At 600 and 900 K they hold only for a perfect crystal, since a real one's defects can outnumber so few carriers. At 600 K the coefficient can be tens of μV/K off, since the sums count no state over 18 kT from the Fermi level. At 300 K the gap is too wide for the sums to give them.", "A null Seebeck coefficient at one doping is where the Fermi level would lie over 0.5 eV beyond the gap, which wasn't calculated.", "The highest power factor is sought among the dopings of 10¹⁷ to 10²¹ per cm³ that give the coefficient the carriers' own sign, and leave the Fermi level within 0.5 eV of the gap. At 600 and 900 K it is still rising at one of those limits. At 600 and 900 K its coefficient is under 100 μV/K in size, so the carriers' own conduction of heat would leave a poor thermoelectric."], "on_the_method": {"known_error": "In our only tests with gaps over 1 eV in r²SCAN, on three oxides and TiCoSb, whose gaps reach 2.2 eV, it fell short of all 14 measured coefficients, typically by a third."}}, "run_times": {"this_property": ["r²SCAN+SOC single point with band energies, 3 runs (8 atoms, 75 k-points): from 12 s (bands at 27 k-points) to 18 s (bands at 38 k-points) on 16 vCPUs (AMD EPYC), summing to 47 s.", "r²SCAN+SOC single point with band energies (8 atoms, 75 k-points, bands at 3 k-points): 16 s on 4 vCPUs (AMD EPYC).", "BoltzTraP2, band interpolation and Boltzmann transport (8 atoms, 6 bands, 96 irreducible k-points): 9 s on 4 vCPUs (AMD EPYC).", "BoltzTraP2, band interpolation and search for valleys (8 atoms, 6 bands, 96 irreducible k-points): 10 s on 4 vCPUs (AMD EPYC).", "Together these used 15 vCPU-minutes."]}}